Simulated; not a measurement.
{"series": "dissociative adsorption, as the face changes (reaction: NH₂N(CH₃)₂(g) → NH₂* + N(CH₃)₂*; crystal: InP; cover of the other sites: none)", "what_changes": "the face", "about": "These values are gathered from the members' own records, and the series may have further members that aren't given here. A pair of members is compared in the methods that have both. The methods disagree on it if two put it in opposite orders, each by more than any stated margin, and it's otherwise too close to tell if one is within that margin. Signs are counted likewise. A percentage is null where the mean size is within the margin. Agreement between methods doesn't show that they're right.", "quantities": [{"quantity": "the adsorption energy, in eV", "methods_and_checks": ["Plane-wave PAW DFT on slabs in VASP 6.6.1, with no zero-point terms. A learned potential proposed the structures, r²SCAN+rVV10 converged them, and any other method is a single point on those. This sort of step missed our check against measurements. Against 3 measured activation energies of hydrides' and HCl's sticking on Si(001) and Ge(001), with zero-point terms added and the lowest of our mechanisms for each, r²SCAN+rVV10 was off by 0.33 eV on average (98% of their mean size), and too low in each. On the same structures the error was 0.26 eV (77%) in HSE06-D3(BJ), 0.21 eV (62%) in rev-vdW-DF2, 0.19 eV (57%) in RPBE. An apparent activation energy of sticking is only a rough measure of the saddle's energy from the gas. These checks, and any counts of repeated searches, are from calculations in our DFT code, another code. On our DFT code's structures for 81 cases, VASP's barriers and energies differed from that code's by a mean 0.016 eV in r²SCAN+rVV10 (1.4% of their mean size), by 0.009 eV or less in HSE06-D3(BJ) and RPBE (under 1%), and by 0.031 eV in rev-vdW-DF2 (3%). In the 38 quickest of 64 cases that were repeated whole, r²SCAN+rVV10's values differed by a median 0.013 eV (1%). But three of those searches ended with another path or site, and had values up to fourfold, or 1.5 eV, apart. RPBE has no dispersion term, so can put a state that dispersion binds, as it does a large adsorbed molecule, far too high. The methods' agreement is therefore also counted without it."], "members": [{"member": "(001)-2×4 with mixed dimers, at the two atoms of one dimer (bare In and bare P)", "note": "Its own record lists a doubt. Its reaction energy is for the product in which NH₂ goes to the In atom and N(CH₃)₂ to the P atom, and its other values are for a path on which NH₂ goes to the P atom and N(CH₃)₂ to the In atom.", "r²SCAN+rVV10": -1.13, "HSE06-D3(BJ)": -1.07, "rev-vdW-DF2": -0.97, "RPBE": -0.38}, {"member": "(110), at two bonded surface atoms (bare In and bare P)", "note": "Its reaction energy is for the product in which NH₂ goes to the In atom and N(CH₃)₂ to the P atom, and its other values are for a path on which NH₂ goes to the P atom and N(CH₃)₂ to the In atom.", "r²SCAN+rVV10": -1.41, "HSE06-D3(BJ)": -1.43, "rev-vdW-DF2": -1.25, "RPBE": -0.56}], "agreement": {"margin": 0.03, "all methods but RPBE": {"on_each_member's_sign": {"agree": 2, "disagree": 0}, "on_each_pair's_order": {"agree": 1, "disagree": 0}}, "all methods": {"on_each_member's_sign": {"agree": 2, "disagree": 0}, "on_each_pair's_order": {"agree": 1, "disagree": 0}}, "HSE06-D3(BJ) against r²SCAN+rVV10": {"on_each_member's_sign": {"agree": 2, "disagree": 0}, "on_each_pair's_order": {"agree": 1, "disagree": 0}, "mean_difference": 0.02, "mean_absolute_difference_as_percent_of_the_mean_size": 3.1, "mean_absolute_difference_in_changes_between_members_as_percent_of_their_mean_size": 28.6}, "rev-vdW-DF2 against r²SCAN+rVV10": {"on_each_member's_sign": {"agree": 2, "disagree": 0}, "on_each_pair's_order": {"agree": 1, "disagree": 0}, "mean_difference": 0.16, "mean_absolute_difference_as_percent_of_the_mean_size": 12.6, "mean_absolute_difference_in_changes_between_members_as_percent_of_their_mean_size": 0.0}, "RPBE against r²SCAN+rVV10": {"on_each_member's_sign": {"agree": 2, "disagree": 0}, "on_each_pair's_order": {"agree": 1, "disagree": 0}, "mean_difference": 0.8, "mean_absolute_difference_as_percent_of_the_mean_size": 63.0, "mean_absolute_difference_in_changes_between_members_as_percent_of_their_mean_size": 35.7}}}, {"quantity": "the reaction energy, in eV", "methods_and_checks": ["Plane-wave PAW DFT on slabs in VASP 6.6.1, with no zero-point terms. A learned potential proposed the structures, r²SCAN+rVV10 converged them, and any other method is a single point on those. This sort of step missed our check against measurements. Against 3 measured activation energies of hydrides' and HCl's sticking on Si(001) and Ge(001), with zero-point terms added and the lowest of our mechanisms for each, r²SCAN+rVV10 was off by 0.33 eV on average (98% of their mean size), and too low in each. On the same structures the error was 0.26 eV (77%) in HSE06-D3(BJ), 0.21 eV (62%) in rev-vdW-DF2, 0.19 eV (57%) in RPBE. An apparent activation energy of sticking is only a rough measure of the saddle's energy from the gas. These checks, and any counts of repeated searches, are from calculations in our DFT code, another code. On our DFT code's structures for 81 cases, VASP's barriers and energies differed from that code's by a mean 0.016 eV in r²SCAN+rVV10 (1.4% of their mean size), by 0.009 eV or less in HSE06-D3(BJ) and RPBE (under 1%), and by 0.031 eV in rev-vdW-DF2 (3%). In the 38 quickest of 64 cases that were repeated whole, r²SCAN+rVV10's values differed by a median 0.013 eV (1%). But three of those searches ended with another path or site, and had values up to fourfold, or 1.5 eV, apart. RPBE has no dispersion term, so can put a state that dispersion binds, as it does a large adsorbed molecule, far too high. The methods' agreement is therefore also counted without it."], "members": [{"member": "(001)-2×4 with mixed dimers, at the two atoms of one dimer (bare In and bare P)", "note": "Its own record lists a doubt. Its reaction energy is for the product in which NH₂ goes to the In atom and N(CH₃)₂ to the P atom, and its other values are for a path on which NH₂ goes to the P atom and N(CH₃)₂ to the In atom.", "r²SCAN+rVV10": -1.64, "HSE06-D3(BJ)": -1.63, "rev-vdW-DF2": -1.47, "RPBE": -0.84}, {"member": "(110), at two bonded surface atoms (bare In and bare P)", "note": "Its reaction energy is for the product in which NH₂ goes to the In atom and N(CH₃)₂ to the P atom, and its other values are for a path on which NH₂ goes to the P atom and N(CH₃)₂ to the In atom.", "r²SCAN+rVV10": -1.57, "HSE06-D3(BJ)": -1.6, "rev-vdW-DF2": -1.42, "RPBE": -0.63}], "agreement": {"margin": 0.03, "all methods but RPBE": {"on_each_member's_sign": {"agree": 2, "disagree": 0}, "on_each_pair's_order": {"agree": 0, "disagree": 0, "too_close_to_tell": 1}}, "all methods": {"on_each_member's_sign": {"agree": 2, "disagree": 0}, "on_each_pair's_order": {"agree": 0, "disagree": 0, "too_close_to_tell": 1}}, "HSE06-D3(BJ) against r²SCAN+rVV10": {"on_each_member's_sign": {"agree": 2, "disagree": 0}, "on_each_pair's_order": {"agree": 0, "disagree": 0, "too_close_to_tell": 1}, "mean_difference": -0.01, "mean_absolute_difference_as_percent_of_the_mean_size": 1.2, "mean_absolute_difference_in_changes_between_members_as_percent_of_their_mean_size": 57.1}, "rev-vdW-DF2 against r²SCAN+rVV10": {"on_each_member's_sign": {"agree": 2, "disagree": 0}, "on_each_pair's_order": {"agree": 1, "disagree": 0}, "mean_difference": 0.16, "mean_absolute_difference_as_percent_of_the_mean_size": 10.0, "mean_absolute_difference_in_changes_between_members_as_percent_of_their_mean_size": 28.6}, "RPBE against r²SCAN+rVV10": {"on_each_member's_sign": {"agree": 2, "disagree": 0}, "on_each_pair's_order": {"agree": 1, "disagree": 0}, "mean_difference": 0.87, "mean_absolute_difference_as_percent_of_the_mean_size": 54.2, "mean_absolute_difference_in_changes_between_members_as_percent_of_their_mean_size": 200.0}}}]}